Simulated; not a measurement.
{"material": "amorphous Bi₆₁Ta₃₉ oxide", "nominal_atomic_percent": {"Bi": 21.11, "O": 65.4, "Ta": 13.49}, "how_its_cells_were_made": "The learned potential PET-MAD-S 1.6 cooled 6 melts of about 99 atoms (starting temperature 4200 to 4500 K) at 92 to 98 K/ps, with its pressure corrected to DFT's, to 45% of their starting temperature, and then to 300 K in a few ps. VASP, in r²SCAN+rVV10 without spin, then relaxed each glass's atoms and volume at 0 K. Springs kept the hot anions from pairing. So fast a quench leaves more disorder than a real glass has, and the composition may really crystallise or unmix.", "cells": 6, "density": {"method": "The volume that VASP's r²SCAN+rVV10 gave after the learned potential's quench.", "known_error": "It was 4% from the measured density (root mean square) in 45 oxide glasses and dense films.", "g_per_cm3": 8.28}, "thermal_conductivity": {"method": "Calculated by the harmonic theory of Allen and Feldman, in r²SCAN+rVV10 without spin, by our plane-wave PAW DFT code. That relaxed each cell's atoms again at its volume, to 0.003 eV/Å, and found its force constants by perturbation theory, at 500 eV and Γ. They were interpolated to 4×4×4 wavevectors, with the long-ranged forces of the Born charges. A mode's diffusivity sums its couplings to the others by the heat flux, and we gave that sum's delta function a Gaussian's standard deviation of 0.86 to 0.91 meV, which is four spacings of the lower half of the modes. The modes have Bose–Einstein statistics, and the structure is frozen at every temperature. Anharmonicity, the long free paths of sound waves, any electrons' heat and a film's interfaces are left out.", "known_error": "It usually reads low, and it failed its check on films. For about 55 bulk oxide glasses at room temperature, it gave a median 0.8 of the measured value, and 0.65 to 1.1 for eight in ten. About a quarter of those were measured as diffusivities, which we multiplied by our own heat capacities. For 19 oxide and nitride films the median was 0.8 too, but that range was 0.5 to 1.6, and it predicted the changes between one laboratory's films no better than assuming none. In–Zn and In–Ga–Zn oxides read 0.45 to 0.75, and no oxide of Hf or Zr could be checked. Other temperatures are nearly unchecked, and the cold values can be much lower still, as Si₃N₄'s was at 100 K.", "numerical_tests": "In tests on three to fourteen oxide cells each, other k-points, a higher cutoff or HSE06 moved the value at 300 K by under 2%. Twice the atoms moved Al₂O₃'s by 2%, and SiO₂'s by −1 ± 8%. VASP's force constants, with our own sum, agreed within 3% in two cells.", "cautions": ["Some of these results are doubtful; see the notes after them."], "at_300_k_w_per_m_k": 0.566, "its_standard_error_over_the_cells": 0.02, "by_cell_at_300_k_w_per_m_k": {"1": 0.611, "2": 0.579, "3": 0.548, "4": 0.576, "5": 0.468, "6": 0.611}, "thermal_diffusivity_at_300_k_mm2_per_s": 0.271, "by_temperature_w_per_m_k": {"100 K": 0.301, "150 K": 0.4, "200 K": 0.474, "250 K": 0.527, "300 K": 0.566, "400 K": 0.613, "500 K": 0.639, "600 K": 0.655}, "notes_on_the_results": {"cautions": ["In cell 2, the Bragg reflections are near or over our limit for a glass, so there may be some crystalline order.", "In cell 2, some interpolated modes away from Γ are imaginary, and are left out."]}}, "minimum_thermal_conductivity": {"method": "Cahill and Pohl's formula, for comparison, with the speeds of sound from Voigt's averages of VASP's r²SCAN+rVV10 elastic constants. For those a learned potential proposed how the ions follow a strain.", "known_error": "For about 75 oxides and nitrides, the value at 300 K was a median 1.0 times the measured one, and 0.7 to 1.6 for eight in ten. Such cells' Young's moduli average about a fifth under the measured ones, so the speeds are probably a tenth low.", "longitudinal_and_transverse_speeds_km_per_s": [3.21, 1.68], "at_300_k_w_per_m_k": 0.56, "at_high_temperature_w_per_m_k": 0.58}, "thermodynamics": {"method": "Our harmonic sums over the same r²SCAN+rVV10 modes of our DFT code, at constant volume.", "known_error": "They weren't checked against measurements. They leave out anharmonicity, expansion, the glass transition and the configurational entropy.", "heat_capacity_j_per_g_k": {"100 K": 0.129, "150 K": 0.175, "200 K": 0.209, "250 K": 0.234, "300 K": 0.252, "400 K": 0.274, "500 K": 0.287, "600 K": 0.295}, "vibrational_entropy_at_300_k_j_per_k_and_mole_of_atoms": 25.5, "zero_point_energy_mev_per_atom": 58.6}, "vibrations": {"method": "Our sums over the same harmonic r²SCAN+rVV10 modes and Allen–Feldman diffusivities of our DFT code, with the cells pooled. A participation ratio is 1 where all atoms share a mode's energy equally.", "known_error": "They weren't checked against measurements. In four cells of various glasses, VASP's wavenumbers agreed within about 5 cm⁻¹ (root mean square). So small a cell describes the lowest band poorly, and overstates a localised mode's participation ratio.", "columns": ["per cent of the modes", "their mean diffusivity in mm²/s", "per cent of the conductivity at 300 K", "their mean participation ratio at Γ", "per cent of the infrared intensity at Γ, by the Born charges of every cell"], "by_wavenumber_per_cm": {"0 to 50": [5.9, 0.442, 12.0, 0.22, 0.5], "50 to 100": [13.5, 0.282, 17.4, 0.25, 2.3], "100 to 150": [10.9, 0.229, 11.2, 0.33, 4.2], "150 to 200": [9.2, 0.207, 8.3, 0.34, 5.0], "200 to 250": [7.8, 0.245, 8.0, 0.34, 8.6], "250 to 300": [7.0, 0.299, 8.4, 0.33, 11.7], "300 to 350": [6.8, 0.304, 7.9, 0.31, 10.8], "350 to 400": [5.8, 0.279, 5.8, 0.28, 7.3], "400 to 450": [6.0, 0.246, 4.9, 0.23, 7.6], "450 to 500": [4.9, 0.231, 3.5, 0.2, 5.5], "500 to 550": [4.7, 0.253, 3.3, 0.2, 8.5], "550 to 600": [4.2, 0.275, 2.9, 0.2, 8.2], "600 to 650": [3.7, 0.289, 2.4, 0.2, 6.2], "650 to 700": [2.8, 0.346, 2.0, 0.18, 5.5], "700 to 750": [1.8, 0.357, 1.2, 0.15, 4.1], "750 to 800": [1.6, 0.165, 0.4, 0.12, 1.4], "800 to 850": [1.8, 0.072, 0.2, 0.09, 1.5], "850 to 900": [1.2, 0.044, 0.1, 0.06, 0.9], "900 to 950": [0.2, 0.021, 0.0, 0.06, 0.2], "950 to 1000": [0.1, 0.061, 0.0, null, 0.0]}}, "dielectric_response": {"method": "Perturbation theory in r²SCAN+rVV10 by our DFT code, on a shifted 2×2×2 mesh, with the ions' part from the harmonic modes at Γ. One soft mode can dominate that part in a cell, so these are medians over every cell.", "known_error": "These weren't themselves checked against measurements. In 356 oxide cells both constants were a median 2% above those of a method in VASP, whose static constant erred by about 25% against measured oxides. That one was 1.6 to 1.8 times too high for five of nine films with much La or Zr, and only 0.4 to 0.6 of the four highest measured constants, those of Nb₂O₅, SrTa₂O₆, LaLuO₃ and a bismuth borate.", "electronic_dielectric_constant": 4.96, "static_dielectric_constant": 30.4, "mean_born_charges_e": {"Bi": 4.25, "O": -2.62, "Ta": 5.98}}, "run_times": ["r²SCAN+rVV10 relaxation, perturbation theory with a field and Allen–Feldman sums in our DFT code, 6 runs (98 to 104 atoms): 591 to 773 s each on 16 vCPUs (AMD EPYC)."]}